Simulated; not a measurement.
{"formula": "Ir3Au2In8", "space_group": "Cmmm", "property": "optical response and colour of a metal", "method": {"name": "r²SCAN", "program": "dft", "known_error": "In our tests on 21 metals, its reflectance near 633 nm missed the measured one by 4 percentage points in the median, but by 19 to 28 in copper, TiN and AuAl₂, and in an earlier test by 38 in VN."}, "notes": ["The spectrum is that of independent particles, without local fields or spin–orbit coupling. The free electrons' damping isn't calculated, but taken as 0.1 eV. The transitions between bands are smeared by 0.1 eV, and their lifetimes, which would smooth peaks and dips, are left out.", "A reflectance is a flat surface's at normal incidence, and the colour is that of its mirror reflection in daylight. They and ε are means over polarisations. The film is free-standing and has that mean ε, and the sunlight is AM1.5G. The sphere is far smaller than the wavelength, and a value for a range is a mean over photon energy.", "The lowest plasmon is taken as the first energy at which ε₁ rises through zero with an ε₂ under 2, or under 5 if that zero is sharp. The strongest peak of energy loss can lie far higher. Over 8 eV ε₁ often grazes zero, so the plasmon can be many eV wide, and another zero could have counted. Its energy hasn't been tested against measurement."], "values": {"unscreened_plasma_energy_of_free_electrons_eV": 4.77, "least_unscreened_plasma_energy_over_polarisations_eV": 4.56, "polarisation_of_plasmon_and_onset": "none, as they are those of the mean ε", "lowest_plasmon_eV": 12.26, "interband_onset_eV": null, "reflectance_percent": {"450 nm": 48, "550 nm": 50, "633 nm": 54, "650 nm": 55}, "permittivity_at_633_nm": {"ε1": -3.2, "ε2": 15}, "interband_ε2": {"0.5 eV": 54, "0.75 eV": 53, "1 eV": 36, "1.25 eV": 26, "1.5 eV": 22, "2 eV": 14, "3 eV": 13, "5 eV": 7.7}, "plasmonic_quality_−ε1/ε2_at_633_nm": 0.22, "colour_CIELAB": {"L*": 76, "a*": 1, "b*": 3, "C*": 3}, "sunlight_absorbed_by_an_opaque_piece_percent": 40, "daylight_through_a_10_nm_film_percent": 30, "width_of_hyperbolic_range_eV": 0.0, "absorption_of_a_small_sphere_in_water_um2_per_um3": {"400 to 700 nm": 18, "700 to 1350 nm": 5.6}, "mean_interband_ε2_from_800_to_2500_nm": 37}, "structure": {"cell": {"a": 9.082, "b": 13.139, "c": 4.539}, "sites": [["Ir", "2a", 0, 0, 0], ["Ir", "4h", 0.2418, 0, 0.5], ["Au", "4i", 0, 0.2529, 0], ["In", "4j", 0, 0.1267, 0.5], ["In", "4j", 0, 0.3858, 0.5], ["In", "8p", 0.244, 0.3804, 0]], "relaxed_in": "r²SCAN", "starting_structure": "a calculated one from the Alexandria database"}, "ground_state": {"method": "r²SCAN", "program": "dft", "energy_above_hull_meV_per_atom": 29, "magnetic_order": "none"}, "notes_on_the_results": {"notes": ["The free electrons' plasma energy is 4.77 eV (4.7 along a, 4.6 along b and 5.1 along c). The mean ε₁ first rises through zero at 2.60 eV, but with an ε₂ of 14 that is too damped to count as a plasmon. The lowest zero that is sharp, or has little loss, is the plasmon at 12.26 eV.", "The mean ε₂ of the transitions between bands is already over 1 at 0.3 eV, the lowest energy that is looked at, so no onset is given. A clear window, in which it stays under 1 just above the plasmon, is looked for only where the plasmon lies under 5 eV.", "At 633 nm, by axis, ε is 0.05 + 15i along a, −6.9 + 15i along b and −2.8 + 14i along c. Depending on the polarisation, it reflects 48% along a, 60% along b and 52% along c, a contrast of 12 points.", "The absorption of a small sphere of it in water has no strong, clear peak between 0.5 and 5 eV, but rises to 70 μm² per μm³ by 5 eV. The sphere's plasmon needs ε₁ near −3.5 and a small ε₂.", "From 2.41 eV to 3.50 eV, ε₁ is negative for one polarisation and positive for another, and that is the widest of several such stretches. But to count as hyperbolic it has to be larger in size than ε₂ in both, and no such range is 0.05 eV wide. Within that stretch it comes nearest at 3.08 eV, where ε is 1.3 + 12i along a, −2.1 + 15i along b and −0.21 + 13i along c."]}, "run_times": {"this_property": ["r²SCAN single point with independent-particle optics (13 atoms, 240 k-points, 120-point k-mesh for the optics, 192 bands, k·p interpolation between the k-points): 3.2 min on 4 vCPUs (Intel Xeon)."]}}